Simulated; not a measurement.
{"formula": "MgNb2Co3Sb3", "space_group": "Cc", "property": "Bader charges", "method": {"name": "r²SCAN, with Bader's analysis of the density", "program": "our DFT code", "known_error": "In our tests on over 100 crystals, our DFT code's and VASP's mean charges of an element differed by 0.01 e in the median, and by about 0.3 e at most, in perchlorates, where our DFT code's match a calculation with all the electrons."}, "notes": ["Sites are numbered by element in the order of the structure's list, and are given only where an element's atoms differ by 0.05 e or more.", "A Bader charge is not an oxidation state: in a salt it's usually smaller, and in an alloy it also counts how the atoms share the space.", "Our own script averages the atoms' charges, and gives any maximum of the density on a bond between two like atoms of a non-metal or metalloid to those atoms.", "The values leave out spin–orbit coupling."], "caution": "The crystal's structure or ground state is in some doubt; see the notes after the results.", "values": {"mean_charges_e": {"Mg": 1.61, "Nb": 1.17, "Co": -0.83, "Sb": -0.48}, "charges_of_unlike_sites_e": {"Co1": -0.87, "Co2": -0.82, "Co3": -0.82}, "mean_basin_volumes_Å3": {"Mg": 5.7, "Nb": 15.1, "Co": 15.4, "Sb": 25.0}}, "structure": {"cell": {"a": 7.275, "b": 12.602, "c": 7.273, "beta": 109.48}, "sites": [["Mg", "4a", 0, 0.0851, 0], ["Nb", "4a", 0.0005, 0.251, 0.5056], ["Nb", "4a", 0.0061, 0.4167, 0.0054], ["Co", "4a", 0.364, 0.4067, 0.1144], ["Co", "4a", 0.3718, 0.2411, 0.6361], ["Co", "4a", 0.3947, 0.0834, 0.1361], ["Sb", "4a", 0.2441, 0.0792, 0.755], ["Sb", "4a", 0.2502, 0.2475, 0.2569], ["Sb", "4a", 0.2619, 0.4189, 0.7494]], "relaxed_in": "r²SCAN", "starting_structure": "a calculated one from the Open Quantum Materials Database"}, "ground_state": {"method": "r²SCAN", "program": "our DFT code", "energy_above_hull_meV_per_atom": 0, "magnetic_order": "none"}, "notes_on_the_results": {"notes": ["The remaining notes are on the crystal's structure and ground state.", "Without spin–orbit coupling, a narrow gap in r²SCAN of a compound of Sb, Te, Hg or Tl can be too wide as well as too narrow."]}, "run_times": {"this_property": ["Our DFT code, r²SCAN single point with Bader charges (18 atoms, 5×5×5 k-mesh): 48 s on 16 vCPUs (AMD EPYC)."]}}